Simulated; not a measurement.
{"formula": "SrSnBr4", "space_group": "C2/m", "property": "band gap", "method": {"name": "HSE06, without phonons or spin–orbit coupling, but for the values that name the coupling", "program": "dft", "known_error": "In our tests on 31 oxides and halides of Zn, Cd, Ga, In, Ge, Sn or Sb, HSE06's gap was nearly always narrower than the measured one, by 0.55 eV on average."}, "notes": ["HSE06's band edges were sought on its k-mesh, at points where the ground state's bands lie at or near their edges, and where its own levels pointed to a narrower gap. So a place that symmetry doesn't fix is usually taken from those bands, and is only rough.", "The change that spin–orbit coupling makes to the gap is from HSE06 made self-consistent with it.", "Coordinates of k are in the reciprocal axes of the conventional cell."], "values": {"band_gap_eV": 3.17, "gap_type": "indirect", "valence_top_at": "near k = (0, 0.36, 0)", "conduction_bottom_at": "zone-boundary point k = (1, 0, 0)", "least_direct_gap_eV": 3.36, "least_direct_gap_at": "zone-boundary point k = (0, 0, 0.5)", "band_gap_with_spin_orbit_eV": 3.11, "least_direct_gap_with_spin_orbit_eV": 3.29}, "structure": {"cell": {"a": 14.564, "b": 4.429, "c": 7.697, "beta": 121.79}, "sites": [["Sr", "2a", 0, 0, 0], ["Sn", "2d", 0, 0.5, 0.5], ["Br", "4i", 0.1298, 0, 0.7919], ["Br", "4i", 0.3713, 0, 0.6989]], "relaxed_in": "r²SCAN+rVV10", "starting_structure": "a calculated one, made by putting other elements into a structure from the Materials Project or the Crystallography Open Database and relaxing it with the learned potential PET-OMat"}, "ground_state": {"method": "r²SCAN+rVV10", "program": "dft", "energy_above_hull_meV_per_atom": 56, "band_gap_eV": 2.67, "band_gap_with_spin_orbit_eV": 2.61, "magnetic_order": "none"}, "run_times": {"this_property": ["HSE06 single point with band energies, 2 runs (6 atoms): 7 s (30 k-points, bands at 2 k-points) and 21 s (45 k-points, bands at 7 k-points) on 16 vCPUs.", "HSE06+SOC single point with band energies (6 atoms, 30 k-points, bands at 2 k-points): 58 s on 16 vCPUs (Intel Xeon).", "Together these used 23 vCPU-minutes."]}}